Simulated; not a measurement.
{"formula": "Ba2Mg(BO3)2", "space_group": "R-3m", "property": "dielectric response", "method": {"name": "r²SCAN perturbation theory, at 0 K", "program": "dft", "known_error": "In our tests against measurements, in r²SCAN, electronic permittivities of main-group and closed-shell compounds were typically 4% too high (65 crystals), and static ones under 20 were 4% off (85, mostly measured at room temperature)."}, "notes": ["The indices and the reflectance, at normal incidence, hold well below the gap and above the vibrations, and the polarisability is by Clausius and Mossotti's relation. A single permittivity is a mean over directions, and the single index and the reflectance follow from the mean electronic permittivity. The principal indices are listed lowest first, and the birefringence is their spread.", "Tensors have x along a and y in the plane of a and b, and a Born tensor is that of the atom at its site's listed position, with a row for each direction of the field.", "The listed frequencies are harmonic, at Γ and transverse, with each degenerate set given once. Stability away from Γ wasn't calculated.", "The remaining notes are on the crystal's structure and ground state.", "The gap in r²SCAN is typically 20 to 30% too narrow, by our tests."], "values": {"static_permittivity": 11.3, "electronic_permittivity": 3.27, "ionic_permittivity": 8.05, "refractive_index": 1.81, "principal_refractive_indices": [1.731, 1.847, 1.847], "birefringence": 0.117, "reflectance_below_the_gap": 0.083, "electronic_polarisability_Å3_per_formula_unit": 14.1, "static_permittivity_tensor": [[10.7, 0, 0], [0, 10.7, 0], [0, 0, 12.5]], "electronic_permittivity_tensor": [[3.41, 0, 0], [0, 3.41, 0], [0, 0, 2.99]], "born_charges_e": [{"site": "Ba", "mean": 2.77, "tensor": [[2.98, 0, 0], [0, 2.98, 0], [0, 0, 2.34]]}, {"site": "Mg", "mean": 2.29, "tensor": [[2.33, 0, 0], [0, 2.33, 0], [0, 0, 2.22]]}, {"site": "B", "mean": 1.91, "tensor": [[2.59, 0, 0], [0, 2.59, 0], [0, 0, 0.56]]}, {"site": "O", "mean": -1.94, "tensor": [[-2.39, 0.24, 0.05], [0.24, -2.1, -0.03], [-0.01, 0.01, -1.34]]}], "infrared_active_frequencies_cm-1": [126, 181, 263, 318, 337, 587, 748, 925, 1228], "permittivity_that_each_adds": [2.75, 2.6, 0.01, 1.85, 0.35, 0.05, 0.06, 0.0, 0.36], "other_optical_frequencies_cm-1": [62, 95, 166, 226, 253, 267, 302, 584, 787, 934, 1198], "highest_polar_longitudinal_frequency_cm-1": 1330}, "structure": {"cell": {"a": 5.352, "c": 16.565}, "sites": [["Ba", "6c", 0, 0, 0.2238], ["Mg", "3a", 0, 0, 0], ["B", "6c", 0, 0, 0.4101], ["O", "18h", 0.1495, 0.8505, 0.5908]], "relaxed_in": "r²SCAN", "starting_structure": "a measured one from the Crystallography Open Database"}, "ground_state": {"method": "r²SCAN", "program": "dft", "energy_above_hull_meV_per_atom": 0, "magnetic_order": "none"}, "notes_on_the_results": {"notes": ["Of the 8.05 that the ions add to the mean permittivity, 2.75 comes from the vibration at 126 cm⁻¹ (kinetic energy 54% O and 33% Ba), 2.60 from that at 181 cm⁻¹ (46% O, 32% Ba and 12% Mg) and 1.85 from that at 318 cm⁻¹ (73% Mg and 25% O). The polar vibrations' mean frequency, weighted by what each adds and taken over inverse squares, is 171 cm⁻¹.", "The lowest optical vibration's kinetic energy is 49% O and 46% Ba, and the highest one's 76% B and 24% O.", "The structure's symmetry forbids piezoelectricity."]}, "run_times": {"this_property": ["r²SCAN DFPT Γ-point phonons, permittivity and Born charges with their ground state (11 atoms, 108 k-points): 22 s on one H100 GPU."]}}